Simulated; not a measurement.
{"formula": "MgZrCo2", "space_group": "P4/mmm", "property": "relaxed structure and formation energy", "method": {"name": "r²SCAN", "program": "dft", "known_error": "On magnetic metals in our tests, it missed measured formation enthalpies by 0.08 eV per atom and volumes by 2% on average. Its competing phases and elements may have used any of our builds. Put on one zero, their energies agreed within 0.13 meV per atom in nine of ten, but about one magnetic run in fifty ended in another state."}, "notes": ["A learned potential took the relaxation's first steps, and DFT finished it. No distortion of lower symmetry was looked for, except any that an order of spins or orbitals brings, so the crystal may be unstable against one.", "The hull is built from a list of measured and predicted phases of these elements, in the same method. Most of those were relaxed by a learned potential and then loosely by DFT, which in a few left the potential's cell as it was.", "In our tests the cohesive energies of 22 transition metals missed by 0.4 eV per atom on average, and a compound carries its elements' errors in proportion.", "The states at the Fermi level are averaged over about 0.1 eV.", "The formation energy is relative to hcp Mg, ω-Zr (lower in r²SCAN than its usual form) and ferromagnetic fcc Co (lower in r²SCAN than its usual form).", "r²SCAN puts the magnetic metals Cr, Fe and Co too low in energy beside many of their compounds, so one that has been made can seem unstable, most of all where that element is among its competing phases. In our tests, the formation energies of CoSb, Co₂P, Zr₂Co, HfCo₂, FeGe, FeSi and Cr₃Si lay about 0.1 to 0.2 eV per atom above measured ones, but those of Pt's alloys with Cr or Fe (CrPt₃, FePt, FePt₃ and Fe₃Pt) lay about as far below.", "r²SCAN can give a metal moments that are too large, or that the real one lacks, and can choose the wrong order."], "structure": {"cell": {"a": 3.179, "c": 6.132}, "sites": [["Mg", "1a", 0, 0, 0], ["Zr", "1b", 0, 0, 0.5], ["Co", "2h", 0.5, 0.5, 0.2591]], "relaxed_in": "r²SCAN", "before_relaxation": {"source": "a guess, made by putting other elements into a known structure and scaling its cell", "space_group": "P4/mmm", "cell": {"a": 3.118, "c": 6.245}, "sites": [["Mg", "1a", 0, 0, 0], ["Zr", "1b", 0, 0, 0.5], ["Co", "2h", 0.5, 0.5, 0.2661]]}}, "values": {"formation_energy_eV_per_atom": -0.112, "energy_above_hull_meV_per_atom": 74, "cohesive_energy_eV_per_atom": 4.33, "band_gap_eV": 0.0, "states_at_fermi_level_per_eV_per_atom": 0.29, "unenhanced_sommerfeld_coefficient_mJ_per_K2_per_mol_of_atoms": 0.69, "density_g_per_cm3": 6.25, "volume_Å3_per_atom": 15.49, "magnetic_order": "antiferromagnetic", "kind_of_order_is_decided_in_this_method": true, "net_moment_μB_per_formula_unit": 0.0, "dimensions_of_bonding": 3, "is_polar": false, "nearest_neighbours_Å": {"Zr–Co": 2.69, "Mg–Co": 2.75}, "neighbours": {"Mg": "8 Co at 2.75 Å, 2 Zr at 3.07 Å and 4 Mg at 3.18 Å", "Zr": "8 Co at 2.69 Å, 2 Mg at 3.07 Å and 4 Zr at 3.18 Å", "Co": "4 Zr at 2.69 Å, 4 Mg at 2.75 Å and 6 Co (1 at 2.95 and 5 at 3.18 Å)"}, "lowest_mixture_of_other_formulas": [{"formula": "Zr6Co23", "space_group": "Fm-3m", "share_of_atoms": 0.426, "formation_energy_eV_per_atom": -0.195, "structure_is_from": "the Materials Project"}, {"formula": "ZrCo", "space_group": "Pm-3m", "share_of_atoms": 0.324, "formation_energy_eV_per_atom": -0.318, "structure_is_from": "the Materials Project"}, {"formula": "Mg", "share_of_atoms": 0.25}], "energy_above_that_mixture_meV_per_atom": 74}, "notes_on_the_results": {"notes": ["Another structure of this formula, one built by analogy with a form of ZrCo₂Zn, in space group Fm-3m, lies 17 meV per atom below the crystal. That structure has a formation energy of −0.129 eV per atom and 15.0 Å³ per atom, and is listed with 4 atoms in its primitive cell. On its own mesh of k-points, that structure's gap is zero in r²SCAN.", "Its electrons could fill whole bands, but these overlap the next by at least 1.28 eV."]}, "run_times": {"relaxation_and_ground_state": ["The learned potential PET-OMat, first guess at the structure, which DFT may not use (4 atoms): 7 s on 4 vCPUs (Intel Xeon).", "r²SCAN single point, 16 runs: from 5 s (4 atoms, 810 k-points, light settings) to 24 s (8 atoms, 400 k-points, spin-polarised, light settings) on 4 vCPUs (AMD EPYC), summing to 3.6 min.", "r²SCAN relaxation, 2 runs (4 atoms, spin-polarised): 19 s (576 k-points, 5 steps) and 22 s (600 k-points, 8 steps) on 4 vCPUs (AMD EPYC).", "r²SCAN relaxation, 2 runs (4 atoms, 3,388 k-points, spin-polarised): 24 s (5 steps) and 27 s (6 steps) on 16 vCPUs (AMD EPYC).", "r²SCAN single point (4 atoms, 810 k-points, spin-polarised, light settings): 27 s on 4 vCPUs (AMD EPYC).", "r²SCAN single point with band energies (4 atoms, 3,388 k-points, bands at 306 k-points, spin-polarised): 14 s on 16 vCPUs (AMD EPYC).", "Together these used 37 vCPU-minutes."]}}